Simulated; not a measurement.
{"molecule": "NC4H8", "what": "The cross section and rate for the ionisation of the neutral radical of the pyrrolidino ligand by electrons, with its polarisability, in the gas", "formula": "C4H8N", "smiles": "C1CC[N]C1", "about": "Each species is calculated as one molecule in vacuum, in its lowest form found. Molecules are chosen to fill series, and some have never been made.", "method": {"structure": "The lowest form found of the neutral, a doublet, from starts that the learned potential OrbMol-v2 proposed. It was relaxed in ωB97X-D3(BJ), in PySCF.", "cross_section": "The binary-encounter-Bethe (BEB) model of Kim and Rudd (Phys. Rev. A 50, 3954), a formula with no fitted constant, on the binding and kinetic energies of Hartree–Fock orbitals from PySCF 2.15.1. Those are in def2-TZVP. The level with the largest share (95%) of the orbital that ωB97X-D3(BJ)'s ion lacks is moved to ωB97M-V's vertical ionisation energy, as is any that lies above that, and the others keep Hartree–Fock's energies, which are often too deep. The rates depend strongly on those levels, so they're rougher than the peak. It's the total over all the ions that a collision gives, but leaves out excitation followed by autoionisation. Orbitals of like energies are listed together.", "on_G₀W₀'s_levels": "The same sum, on ωB97X-D3(BJ)'s orbitals in that basis, with their binding energies from PySCF's G₀W₀ (density-fitted, by analytic continuation), and with no level moved. Each estimates a band of the photoelectron spectrum, without spin–orbit coupling, though beyond about 20 eV a real band often breaks up into satellites. Levels that DFT puts deeper than 40 eV only keep DFT's energies, and are marked so. A level's make-up is Löwdin's, in the free atoms' orbitals. Each spin has levels of its own, which only roughly stand for the ion's multiplets.", "dipole_and_polarisability": "ωB97M-V without its VV10 term, in PySCF, with all electrons in x2c-TZVPPall and diffuse functions. The polarisability is the electronic part alone, from the dipole in small static fields."}, "checks_against_measurements": ["On 13 measured peak cross sections of main-group molecules (etchants, CO2 and halides of Si, Ga, Ge and Sn), BEB on Hartree–Fock's levels is off by a mean of 1.54 Å² (20.6%), and it misses the limits that were set beforehand (20% in values, 50% in their differences, and 85% of those with the right sign). Its mean signed error is -9.8%, and its largest is 3.71 Å². Its differences between related molecules are 38% off, and 10 of the 11 that are clearly not zero have the right sign. On those 13, BEB on G₀W₀'s levels is off by 22.7%, and misses the limits too. On 7 more (alcohols, oxides of nitrogen and C2H2), which are too few to judge, the two are off by 12.5% and 20.6%, or 16.1% and 19.5% with a rough value for SiMe4.", "The rates, and the cross sections away from the peak, aren't checked.", "On 240 measured photoelectron bands up to 20 eV, of 50 small closed-shell molecules with no metal (matched in order), G₀W₀ is off by a mean of 0.24 eV (1.6%) and at most 1.0 eV, which passes the limit of 3% that was set beforehand. On 58 measured first bands of closed shells, many with heavy atoms, G₀W₀ is off by a mean of 0.15 eV (1.3%) and at most 0.5 eV, which passes the limit of 3% that was set beforehand. Radicals' aren't checked.", "On 16 measured polarisabilities (of hydrides, halides, three metallocenes and OsO4), ωB97M-V is off by a mean of 0.31 Å³ (3.6%), which passes the limit of 6% that was set beforehand, as do its trends. It had no case like this one, so this counts as unchecked."], "vertical_ionisation_energy_eV": {"ωB97M-V": 8.87, "PBE0-D3(BJ)": 8.99, "r²SCAN-D4": 8.96, "B2GP-PLYP-D3(BJ)": 9.05, "CCSD(T)": 9.03}, "Hartree–Fock_orbitals_[binding_eV,kinetic_eV,electrons]": [[10.8, 46.5, 1], [10.9, 44.3, 1, "moved to the ionisation energy"], [11.6, 46.6, 1], [12.8, 29.7, 2], [13.3, 35.1, 4], [14.0, 35.9, 1], [14.5, 39.2, 1], [14.6, 31.7, 1], [15.7, 26.5, 2], [15.9, 32.7, 1], [17.6, 29.5, 2], [17.7, 24.0, 1], [18.4, 26.9, 1], [20.5, 38.7, 1], [21.5, 36.8, 2], [21.8, 35.0, 1], [26.6, 37.9, 2], [27.2, 42.0, 1], [28.0, 41.2, 1], [32.1, 40.3, 1], [33.7, 46.4, 1], [305.8, 435.9, 8], [423.2, 602.1, 2]], "BEB_cross_section_Å²": {"10 eV": 0.0805, "12 eV": 0.295, "15 eV": 1.16, "20 eV": 3.5, "30 eV": 7.33, "50 eV": 10.7, "70 eV": 11.6, "100 eV": 11.4, "200 eV": 9.17, "500 eV": 5.42, "1000 eV": 3.29}, "its_peak": {"eV": 78, "Å²": 11.6}, "BEB_rate_coefficient_for_Maxwellian_electrons_m³_per_s": {"kT = 2 eV": {"value": 2.1e-16, "with_the_methods'_highest_and_lowest_ionisation_energies": [1.9e-16, 2.1e-16]}, "kT = 3 eV": {"value": 1.8e-15, "with_the_methods'_highest_and_lowest_ionisation_energies": [1.7e-15, 1.8e-15]}, "kT = 5 eV": {"value": 1.3e-14, "with_the_methods'_highest_and_lowest_ionisation_energies": [1.2e-14, 1.3e-14]}, "kT = 10 eV": {"value": 7.2e-14, "with_the_methods'_highest_and_lowest_ionisation_energies": [7.2e-14, 7.2e-14]}}, "on_G₀W₀'s_levels": {"G₀W₀_levels_[binding_eV,kinetic_eV,electrons,make-up]": [[9.4, 46.7, 1, "68% N 2p, 22% H 1s"], [9.8, 48.4, 1, "66% N 2p"], [10.4, 48.9, 1, "63% N 2p, 22% C 2p"], [12.2, 30.1, 2, "51% C 2p, 48% H 1s"], [12.5, 35.7, 4, "76% C 2p"], [13.3, 37.5, 1, "48% C 2p, 25% N 2p"], [13.6, 39.2, 1, "46% C 2p, 30% N 2p"], [13.9, 32.0, 1, "56% C 2p, 27% H 1s"], [14.5, 32.8, 1, "51% C 2p, 23% H 1s"], [14.8, 27.1, 2, "66% C 2p, 32% H 1s"], [16.2, 30.2, 2, "60% C 2p, 22% H 1s"], [16.8, 25.2, 2, "64% C 2p, 22% H 1s"], [18.7, 39.0, 1, "40% C 2p, 26% H 1s"], [19.1, 39.0, 1, "36% C 2p, 28% H 1s"], [19.6, 35.9, 1, "30% C 2s, 30% C 2p"], [19.7, 35.9, 1, "30% C 2p, 30% C 2s"], [23.4, 38.8, 2, "54% C 2s, 22% H 1s"], [24.1, 42.9, 2, "44% C 2s, 24% C 2p"], [27.9, 41.8, 1, "42% C 2s, 26% N 2s"], [28.5, 44.9, 1, "35% C 2s, 34% N 2s"], [279.8, 435.5, 8, "99% C 1s", "DFT's"], [392.0, 601.4, 2, "100% N 1s", "DFT's"]], "BEB_cross_section_Å²": {"10 eV": 0.049, "12 eV": 0.359, "15 eV": 1.57, "20 eV": 4.34, "30 eV": 8.62, "50 eV": 12.2, "70 eV": 13.0, "100 eV": 12.7, "200 eV": 10.1, "500 eV": 5.92, "1000 eV": 3.59}, "its_peak": {"eV": 75, "Å²": 13.0}, "BEB_rate_coefficient_for_Maxwellian_electrons_m³_per_s": {"kT = 2 eV": 2.5e-16, "kT = 3 eV": 2.2e-15, "kT = 5 eV": 1.6e-14, "kT = 10 eV": 8.5e-14}, "agreement": "Its first level, at 9.36 eV, is 5% above ωB97M-V's vertical ionisation energy. Its peak is 12% above that on Hartree–Fock's levels, and its rate at kT = 3 eV is 25% above theirs."}, "in_ωB97M-V": {"dipole_moment_D": 1.98, "mean_polarisability_Å³": 8.32}, "atoms_in_ωB97X-D3(BJ)_Å": "C 0.000 0.000 0.000; C -1.326 0.729 -0.234; C -2.343 -0.299 0.283; N -1.792 -1.626 0.075; C -0.393 -1.459 -0.277; H 0.822 0.358 -0.638; H 0.318 0.113 1.050; H -1.393 1.702 0.277; H -1.480 0.905 -1.312; H -3.343 -0.230 -0.179; H -2.505 -0.181 1.375; H 0.220 -2.210 0.250; H -0.300 -1.695 -1.358", "run_times": ["ωB97X-D3(BJ) relaxations of a neutral species, with its vibrations, and its single points in four functionals and with spin–orbit coupling, and its ions at that structure, its Hartree–Fock orbitals and its dipole in small fields, in PySCF (13 atoms): 532 s on 4 vCPUs (AMD EPYC).", "ωB97X-D3(BJ) single points of a neutral and its cation, with the neutral's Hartree–Fock orbitals and G0W0 levels, in PySCF (13 atoms): 53 s on 4 vCPUs (AMD EPYC)."]}